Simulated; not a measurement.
{"pair": "Y–Ru", "atomic_numbers": [39, 44], "series": ["Short-range repulsion between Y and another atom", "Short-range repulsion between Ru and another atom"], "about": "The energy of two neutral atoms as they're pushed together, over that of the separate atoms in the same method. It sets how an ion scatters and slows in plasma etching, sputtering and implantation. Each value is that of the lowest electronic state found with the nuclei at rest. A real collision can be too fast to stay in that state, and can eject electrons, and in a solid the neighbours change the last few eV.", "method": "All-electron calculations in PySCF, spin-unrestricted, with scalar relativity (spin-free X2C), Gaussian nuclei, density fitting and no spin–orbit coupling. The basis is Dyall's uncontracted all-electron triple-zeta one, to which we added even-tempered diffuse functions, and d and f functions in its gaps. It has no counterpoise correction. Of the functionals, r²SCAN is the main one, and only ωB97M-V has a term for dispersion.", "search": "At each distance r²SCAN searched the spins and the numbers of filled σ, π, δ and φ orbitals, in the like double-zeta basis, with real orbitals and the symmetry C2v. It moved one electron at a time, tried the neighbouring distances' configurations and orbitals, and tried opposite spins on the two atoms. The other methods ranked up to twelve of its configurations within 2 eV of its lowest, in that basis. Its own lowest few and each of theirs were then run in the triple-zeta basis, where each method gives its lowest. They all start from r²SCAN's orbitals, so they can miss a state that it puts higher or lacks, as where Hartree–Fock would part the two spins further, or slide into another of the same symmetry. No solution's stability was tested, so one may be a saddle point, and too high. For each free atom, up to eight within 2 eV were run in every method. A d-block atom was also run from every high-spin filling of its s and d orbitals, and of their hybrids. Under about 100 eV, Hartree–Fock then made a like search of its own for the pair, and gives the lower of its two results. MP2 and CCSD(T) weren't run on that search's states.", "correlated_methods": "CCSD(T) is unrestricted MP2 in the triple-zeta basis, plus the difference between CCSD(T) and MP2 in the double-zeta one, without its highest empty orbitals. For the pair it's the lowest over the configurations that are lowest in r²SCAN, ωB97M-V or MP2. A run with an amplitude over 0.6 has broken down, and isn't counted, for the pair or for an atom. CCSD(T) also needs the same Hartree–Fock determinant in both bases. So under 100 eV it isn't given where a jump in the difference between their MP2 correlation energies suggests otherwise, as at about 0.2% of points. MP2 and CCSD(T) correlate the outer 27 of the 83 electrons, and are given only at distances where a gap still lies between those and the rest. In MP2 tests of four heavy pairs that freeze shallow shells, that raised the repulsion by up to 4% at 20 to 110 eV, and by up to 16% at a few eV.", "formulas": "ZBL, Kr–C and Molière aren't calculations of this pair. They're the general screened Coulomb formulas that simulators of sputtering and implantation use, with the last two on Firsov's screening length, as in SDTrimSP's manual (Mutzke et al., report IPP 2019-02).", "numerical_checks": "A sample of 89 pairs was searched again, about twice as widely. Atoms with open d shells are the hardest to search, and there is one such atom in 39 of those pairs, and two in 14. Of the sample's 1845 distances, the second search was over 0.05 eV lower at 5 (at worst by 0.08 eV, for Mg–La at 2.2 Å, or 4% of its energy of 2.11 eV), and the first at 4 (at worst by 0.12 eV, for Br–Zr at 2 Å, or 7.1% of its energy of -1.67 eV). At 24 test geometries of 12 pairs, a much finer grid, exact integrals on the same density, and dropping fewer nearly dependent functions each moved r²SCAN's repulsion by at most 0.004 eV, and at most 0.7%.", "lab_check": "This sort of pair hasn't been checked against measurements, which we have only for pairs of noble gases. Pairs of noble gases missed our check against 26 curves of 14 pairs, which were fitted to the scattering of fast beams between 1954 and 1974, and mostly come from one review (Leonas, Sov. Phys. Usp. 15, 266 (1973)). At the middles of those curves, from 0.4 to 78 eV, r²SCAN's closest approach is off by a mean 5.4% (the mark was 5%, the signed mean is +3.7% and the worst 13%), CCSD(T)'s by 5.4% and the ZBL formula's by 9.7%. In its changes between pairs, of a mean 0.61 Å, r²SCAN is off by 21% (the mark was a third), with the right sign in 219 of the 222 over 0.1 Å.", "doubts": ["Some of these results are doubtful; see the notes after them."], "free_atoms_in_r²SCAN": {"Y": {"spin": 1, "highest_filled_level_eV": -3.2}, "Ru": {"spin": 4, "highest_filled_level_eV": -4.29}}, "energies_eV": [{"distance_Å": 0.3, "r²SCAN": 10311.9, "LDA": 10285.2, "PBE0": 10305.4, "ωB97M-V": 10311.5, "Hartree–Fock": 10326.0, "MP2": 10322.5, "CCSD(T)": 10323.8, "ZBL": 10559.4, "Kr–C": 10100.1, "Molière": 10698.0}, {"distance_Å": 0.35, "r²SCAN": 6986.4, "LDA": 6964.2, "PBE0": 6981.4, "ωB97M-V": 6986.4, "Hartree–Fock": 6999.6, "ZBL": 7078.1, "Kr–C": 6766.6, "Molière": 7494.6}, {"distance_Å": 0.4, "r²SCAN": 4971.4, "LDA": 4953.8, "PBE0": 4969.1, "ωB97M-V": 4972.7, "Hartree–Fock": 4989.0, "ZBL": 4910.4, "Kr–C": 4680.4, "Molière": 5415.2}, {"distance_Å": 0.45, "r²SCAN": 3493.2, "LDA": 3479.3, "PBE0": 3490.6, "ωB97M-V": 3493.2, "Hartree–Fock": 3501.5, "ZBL": 3501.6, "Kr–C": 3321.9, "Molière": 3999.7}, {"distance_Å": 0.5, "r²SCAN": 2506.7, "LDA": 2494.8, "PBE0": 2504.6, "ωB97M-V": 2506.6, "Hartree–Fock": 2514.0, "MP2": 2507.8, "CCSD(T)": 2509.1, "ZBL": 2553.4, "Kr–C": 2408.7, "Molière": 3002.5}, {"distance_Å": 0.6, "r²SCAN": 1402.2, "LDA": 1393.5, "PBE0": 1401.2, "ωB97M-V": 1402.6, "Hartree–Fock": 1409.8, "MP2": 1403.1, "CCSD(T)": 1404.7, "ZBL": 1430.7, "Kr–C": 1333.1, "Molière": 1750.9}, {"distance_Å": 0.7, "r²SCAN": 839.6, "LDA": 832.5, "PBE0": 838.9, "ωB97M-V": 840.1, "Hartree–Fock": 847.0, "MP2": 840.4, "CCSD(T)": 842.2, "ZBL": 844.9, "Kr–C": 777.8, "Molière": 1053.7}, {"distance_Å": 0.8, "r²SCAN": 509.7, "LDA": 503.8, "PBE0": 509.2, "ωB97M-V": 510.3, "Hartree–Fock": 516.8, "MP2": 510.2, "CCSD(T)": 512.1, "ZBL": 518.7, "Kr–C": 471.8, "Molière": 648.1}, {"distance_Å": 0.9, "r²SCAN": 305.0, "LDA": 300.2, "PBE0": 304.6, "ωB97M-V": 305.5, "Hartree–Fock": 311.3, "MP2": 304.8, "CCSD(T)": 306.7, "ZBL": 328.4, "Kr–C": 294.5, "Molière": 405.2}, {"distance_Å": 1.0, "r²SCAN": 181.7, "LDA": 177.8, "PBE0": 181.4, "ωB97M-V": 182.2, "Hartree–Fock": 187.4, "MP2": 181.0, "CCSD(T)": 183.0, "ZBL": 213.2, "Kr–C": 187.8, "Molière": 256.5}, {"distance_Å": 1.1, "r²SCAN": 108.4, "LDA": 105.1, "PBE0": 108.3, "ωB97M-V": 108.9, "Hartree–Fock": 113.9, "MP2": 107.4, "CCSD(T)": 109.4, "ZBL": 141.5, "Kr–C": 121.7, "Molière": 164.0}, {"distance_Å": 1.2, "r²SCAN": 64.13, "LDA": 61.18, "PBE0": 64.09, "ωB97M-V": 64.66, "Hartree–Fock": 69.62, "MP2": 62.82, "CCSD(T)": 64.98, "ZBL": 95.75, "Kr–C": 79.9, "Molière": 105.7}, {"distance_Å": 1.3, "r²SCAN": 36.89, "LDA": 34.1, "PBE0": 36.91, "ωB97M-V": 37.44, "Hartree–Fock": 42.48, "MP2": 35.24, "CCSD(T)": 37.57, "ZBL": 65.95, "Kr–C": 52.95, "Molière": 68.66}, {"distance_Å": 1.4, "r²SCAN": 19.93, "LDA": 17.23, "PBE0": 20.0, "ωB97M-V": 20.51, "Hartree–Fock": 25.68, "MP2": 17.95, "CCSD(T)": 20.47, "ZBL": 46.16, "Kr–C": 35.36, "Molière": 44.85}, {"distance_Å": 1.5, "r²SCAN": 9.422, "LDA": 6.795, "PBE0": 9.572, "ωB97M-V": 10.07, "Hartree–Fock": 15.35, "MP2": 7.368, "CCSD(T)": 9.879, "ZBL": 32.8, "Kr–C": 23.77, "Molière": 29.44}, {"distance_Å": 1.6, "r²SCAN": 3.067, "LDA": 0.502, "PBE0": 3.296, "ωB97M-V": 3.805, "Hartree–Fock": 9.04, "MP2": 1.165, "CCSD(T)": 3.438, "ZBL": 23.62, "Kr–C": 16.06, "Molière": 19.42}, {"distance_Å": 1.8, "r²SCAN": -2.564, "LDA": -5.025, "PBE0": -2.198, "ωB97M-V": -1.784, "Hartree–Fock": 3.394, "MP2": -4.743, "CCSD(T)": -2.304, "ZBL": 12.69, "Kr–C": 7.424, "Molière": 8.539}, {"distance_Å": 2.0, "r²SCAN": -3.833, "LDA": -6.066, "PBE0": -3.432, "ωB97M-V": -3.066, "Hartree–Fock": 1.378, "MP2": -6.163, "CCSD(T)": -3.583, "ZBL": 7.088, "Kr–C": 3.478, "Molière": 3.803}], "closest_approach": {"about": "The turning point of a head-on collision with that energy in the centre-of-mass frame, by interpolating each method's energies.", "values": [{"energy_eV": 1, "distance_Å": {"r²SCAN": 1.649, "LDA": 1.589, "PBE0": 1.657, "ωB97M-V": 1.67, "MP2": 1.604, "CCSD(T)": 1.658, "ZBL": 2.749, "Kr–C": 2.335, "Molière": 2.336}, "formulas'_errors_in_%_of_r²SCAN's_distance": {"ZBL": 66.7, "Kr–C": 41.6, "Molière": 41.6}, "of_the_methods_but_Hartree–Fock": {"spread_in_%_of_r²SCAN's_distance": 4.9, "against_ZBL": "all stop the atoms closer together"}}, {"energy_eV": 3, "distance_Å": {"r²SCAN": 1.601, "LDA": 1.553, "PBE0": 1.607, "ωB97M-V": 1.618, "Hartree–Fock": 1.827, "MP2": 1.564, "CCSD(T)": 1.61, "ZBL": 2.316, "Kr–C": 2.039, "Molière": 2.059}, "formulas'_errors_in_%_of_r²SCAN's_distance": {"ZBL": 44.6, "Kr–C": 27.3, "Molière": 28.6}, "of_the_methods_but_Hartree–Fock": {"spread_in_%_of_r²SCAN's_distance": 4.1, "against_ZBL": "all stop the atoms closer together"}}, {"energy_eV": 10, "distance_Å": {"r²SCAN": 1.493, "LDA": 1.464, "PBE0": 1.495, "ωB97M-V": 1.501, "Hartree–Fock": 1.581, "MP2": 1.47, "CCSD(T)": 1.499, "ZBL": 1.88, "Kr–C": 1.722, "Molière": 1.761}, "formulas'_errors_in_%_of_r²SCAN's_distance": {"ZBL": 25.9, "Kr–C": 15.4, "Molière": 18.0}, "of_the_methods_but_Hartree–Fock": {"spread_in_%_of_r²SCAN's_distance": 2.5, "against_ZBL": "all stop the atoms closer together"}}, {"energy_eV": 30, "distance_Å": {"r²SCAN": 1.335, "LDA": 1.32, "PBE0": 1.335, "ωB97M-V": 1.338, "Hartree–Fock": 1.369, "MP2": 1.326, "CCSD(T)": 1.339, "ZBL": 1.527, "Kr–C": 1.441, "Molière": 1.496}, "formulas'_errors_in_%_of_r²SCAN's_distance": {"ZBL": 14.4, "Kr–C": 7.9, "Molière": 12.0}, "of_the_methods_but_Hartree–Fock": {"spread_in_%_of_r²SCAN's_distance": 1.4, "against_ZBL": "all stop the atoms closer together"}}, {"energy_eV": 100, "distance_Å": {"r²SCAN": 1.115, "LDA": 1.109, "PBE0": 1.115, "ωB97M-V": 1.116, "Hartree–Fock": 1.126, "MP2": 1.114, "CCSD(T)": 1.117, "ZBL": 1.189, "Kr–C": 1.146, "Molière": 1.213}, "formulas'_errors_in_%_of_r²SCAN's_distance": {"ZBL": 6.6, "Kr–C": 2.8, "Molière": 8.7}, "of_the_methods_but_Hartree–Fock": {"spread_in_%_of_r²SCAN's_distance": 0.7, "against_ZBL": "all stop the atoms closer together"}}, {"energy_eV": 300, "distance_Å": {"r²SCAN": 0.903, "LDA": 0.9, "PBE0": 0.903, "ωB97M-V": 0.904, "Hartree–Fock": 0.907, "MP2": 0.903, "CCSD(T)": 0.904, "ZBL": 0.92, "Kr–C": 0.896, "Molière": 0.965}, "formulas'_errors_in_%_of_r²SCAN's_distance": {"ZBL": 1.9, "Kr–C": -0.8, "Molière": 6.9}, "of_the_methods_but_Hartree–Fock": {"spread_in_%_of_r²SCAN's_distance": 0.5, "against_ZBL": "all stop the atoms closer together"}}, {"energy_eV": 1000, "distance_Å": {"r²SCAN": 0.665, "LDA": 0.664, "PBE0": 0.665, "ωB97M-V": 0.665, "Hartree–Fock": 0.667, "MP2": 0.665, "CCSD(T)": 0.666, "ZBL": 0.667, "Kr–C": 0.652, "Molière": 0.711}, "formulas'_errors_in_%_of_r²SCAN's_distance": {"ZBL": 0.3, "Kr–C": -1.9, "Molière": 6.8}, "of_the_methods_but_Hartree–Fock": {"spread_in_%_of_r²SCAN's_distance": 0.3, "against_ZBL": "all stop the atoms closer together"}}, {"energy_eV": 3000, "distance_Å": {"r²SCAN": 0.4725, "LDA": 0.4718, "PBE0": 0.4724, "ωB97M-V": 0.4725, "Hartree–Fock": 0.4728, "ZBL": 0.4741, "Kr–C": 0.4655, "Molière": 0.5}, "formulas'_errors_in_%_of_r²SCAN's_distance": {"ZBL": 0.3, "Kr–C": -1.5, "Molière": 5.9}, "of_the_methods_but_Hartree–Fock": {"spread_in_%_of_r²SCAN's_distance": 0.1, "against_ZBL": "all stop the atoms closer together"}}]}, "momentum_transfer_cross_section": {"about": "The classical scattering integral of 1 − cos θ over the impact area, at that energy in the centre-of-mass frame, by our own quadrature. A calculated curve counts only where it's positive, so the pair's attraction is left out. The nuclear stopping is the energy that the moving atom loses to one at rest, integrated over the impact area, and so is that area times half its loss in a head-on collision. It's for the elements' mean masses, and leaves out electronic stopping.", "values": [{"energy_eV": 100, "area_Å²": {"r²SCAN": 4.43, "LDA": 4.37, "PBE0": 4.42, "ωB97M-V": 4.43, "MP2": 4.41, "CCSD(T)": 4.44, "ZBL": 5.15, "Kr–C": 4.75, "Molière": 5.24}, "formulas'_errors_in_%_of_r²SCAN's_area": {"ZBL": 16.4, "Kr–C": 7.3, "Molière": 18.4}, "nuclear_stopping": {"Y on Ru": {"energy_in_the_laboratory_eV": 188, "eV_Å²": {"r²SCAN": 414.0, "ZBL": 482.0}}, "Ru on Y": {"energy_in_the_laboratory_eV": 214, "eV_Å²": {"r²SCAN": 471.0, "ZBL": 549.0}}}}, {"energy_eV": 300, "area_Å²": {"r²SCAN": 2.98, "LDA": 2.96, "PBE0": 2.98, "ωB97M-V": 2.98, "MP2": 2.98, "CCSD(T)": 2.99, "ZBL": 3.16, "Kr–C": 2.99, "Molière": 3.42}, "formulas'_errors_in_%_of_r²SCAN's_area": {"ZBL": 6.0, "Kr–C": 0.2, "Molière": 14.7}, "nuclear_stopping": {"Y on Ru": {"energy_in_the_laboratory_eV": 564, "eV_Å²": {"r²SCAN": 837.0, "ZBL": 888.0}}, "Ru on Y": {"energy_in_the_laboratory_eV": 641, "eV_Å²": {"r²SCAN": 952.0, "ZBL": 1010.0}}}}, {"energy_eV": 1000, "area_Å²": {"r²SCAN": 1.72, "LDA": 1.72, "PBE0": 1.72, "ωB97M-V": 1.72, "MP2": 1.72, "CCSD(T)": 1.73, "ZBL": 1.72, "Kr–C": 1.64, "Molière": 1.94}, "formulas'_errors_in_%_of_r²SCAN's_area": {"ZBL": -0.1, "Kr–C": -4.5, "Molière": 12.9}, "nuclear_stopping": {"Y on Ru": {"energy_in_the_laboratory_eV": 1880, "eV_Å²": {"r²SCAN": 1610.0, "ZBL": 1610.0}}, "Ru on Y": {"energy_in_the_laboratory_eV": 2137, "eV_Å²": {"r²SCAN": 1830.0, "ZBL": 1830.0}}}}, {"energy_eV": 3000, "area_Å²": {"r²SCAN": 0.902, "LDA": 0.899, "PBE0": 0.902, "ωB97M-V": 0.902, "ZBL": 0.907, "Kr–C": 0.872, "Molière": 1.03}, "formulas'_errors_in_%_of_r²SCAN's_area": {"ZBL": 0.5, "Kr–C": -3.4, "Molière": 13.8}, "nuclear_stopping": {"Y on Ru": {"energy_in_the_laboratory_eV": 5639, "eV_Å²": {"r²SCAN": 2530.0, "ZBL": 2550.0}}, "Ru on Y": {"energy_in_the_laboratory_eV": 6410, "eV_Å²": {"r²SCAN": 2880.0, "ZBL": 2890.0}}}}]}, "electronic_states": {"about": "In r²SCAN. The screening is the energy as a share of the bare nuclei's repulsion. The spin is the excess of electrons with one spin over those with the other, or 2S. Where S² is well over S(S + 1), the determinant mixes several spin states, and its spin needn't be the true ground state's. Other methods' spins are given where their lowest configuration's differs. A dipole is positive if the second atom's end is. The next configuration's energy is over the lowest's, and is given only where one that was run lies within 1 eV. It has to differ in its numbers of σ, π, δ or φ electrons, or of doubly filled orbitals.", "values": [{"distance_Å": 0.3, "screening": 0.125, "electrons": "31 σ, 36 π, 12 δ, 4 φ", "spin": 1, "S²": 0.76, "highest_filled_level_eV": -2.63, "dipole_D": 2.18, "next_configuration_eV": 0.61, "starts_tried": 7}, {"distance_Å": 0.35, "screening": 0.099, "electrons": "31 σ, 36 π, 12 δ, 4 φ", "spin": 1, "S²": 0.75, "highest_filled_level_eV": -2.67, "dipole_D": 3.08, "starts_tried": 19}, {"distance_Å": 0.4, "screening": 0.0805, "electrons": "33 σ, 36 π, 12 δ, 2 φ", "spin": 1, "S²": 1.76, "highest_filled_level_eV": -2.36, "dipole_D": -2.27, "spin_in_other_methods": {"LDA": 3, "PBE0": 3, "ωB97M-V": 3, "Hartree–Fock": 3}, "next_configuration_eV": 0.77, "starts_tried": 24}, {"distance_Å": 0.45, "screening": 0.0636, "electrons": "34 σ, 36 π, 12 δ, 1 φ", "spin": 3, "S²": 3.75, "highest_filled_level_eV": -2.47, "dipole_D": -0.87, "spin_in_other_methods": {"LDA": 1, "PBE0": 1, "ωB97M-V": 1, "Hartree–Fock": 1}, "next_configuration_eV": 0.33, "starts_tried": 20}, {"distance_Å": 0.5, "screening": 0.0507, "electrons": "35 σ, 36 π, 12 δ", "spin": 1, "S²": 0.75, "highest_filled_level_eV": -3.05, "dipole_D": 0.58, "spin_in_other_methods": {"Hartree–Fock": 3}, "next_configuration_eV": 0.62, "starts_tried": 16}, {"distance_Å": 0.6, "screening": 0.034, "electrons": "35 σ, 36 π, 12 δ", "spin": 1, "S²": 0.76, "highest_filled_level_eV": -2.46, "dipole_D": -2.25, "next_configuration_eV": 0.73, "starts_tried": 11}, {"distance_Å": 0.7, "screening": 0.0238, "electrons": "35 σ, 36 π, 12 δ", "spin": 1, "S²": 0.76, "highest_filled_level_eV": -2.16, "dipole_D": -3.39, "next_configuration_eV": 0.63, "starts_tried": 8}, {"distance_Å": 0.8, "screening": 0.0165, "electrons": "35 σ, 36 π, 12 δ", "spin": 1, "S²": 0.76, "highest_filled_level_eV": -2.44, "dipole_D": -1.77, "starts_tried": 6}, {"distance_Å": 0.9, "screening": 0.0111, "electrons": "35 σ, 36 π, 12 δ", "spin": 1, "S²": 0.76, "highest_filled_level_eV": -2.71, "dipole_D": -1.66, "starts_tried": 6}, {"distance_Å": 1.0, "screening": 0.00735, "electrons": "35 σ, 36 π, 12 δ", "spin": 1, "S²": 0.75, "highest_filled_level_eV": -2.79, "dipole_D": -2.35, "starts_tried": 6}, {"distance_Å": 1.1, "screening": 0.00482, "electrons": "35 σ, 36 π, 12 δ", "spin": 1, "S²": 0.75, "highest_filled_level_eV": -2.79, "dipole_D": -3.04, "starts_tried": 6}, {"distance_Å": 1.2, "screening": 0.00311, "electrons": "35 σ, 36 π, 12 δ", "spin": 1, "S²": 0.75, "highest_filled_level_eV": -2.78, "dipole_D": -3.52, "starts_tried": 6}, {"distance_Å": 1.3, "screening": 0.00194, "electrons": "35 σ, 36 π, 12 δ", "spin": 1, "S²": 0.75, "highest_filled_level_eV": -2.8, "dipole_D": -3.72, "starts_tried": 6}, {"distance_Å": 1.4, "screening": 0.00113, "electrons": "35 σ, 36 π, 12 δ", "spin": 1, "S²": 0.75, "highest_filled_level_eV": -2.88, "dipole_D": -3.58, "starts_tried": 6}, {"distance_Å": 1.5, "screening": 0.000572, "electrons": "35 σ, 36 π, 12 δ", "spin": 1, "S²": 0.75, "highest_filled_level_eV": -3.0, "dipole_D": -3.22, "starts_tried": 11}, {"distance_Å": 1.6, "screening": 0.000199, "electrons": "35 σ, 36 π, 12 δ", "spin": 1, "S²": 0.75, "highest_filled_level_eV": -3.15, "dipole_D": -2.8, "starts_tried": 14}, {"distance_Å": 1.8, "screening": -0.000187, "electrons": "35 σ, 36 π, 12 δ", "spin": 1, "S²": 0.75, "highest_filled_level_eV": -3.5, "dipole_D": -2.2, "next_configuration_eV": 1.0, "starts_tried": 14}, {"distance_Å": 2.0, "screening": -0.00031, "electrons": "36 σ, 36 π, 11 δ", "spin": 1, "S²": 0.91, "highest_filled_level_eV": -3.93, "dipole_D": -2.32, "next_configuration_eV": 0.16, "starts_tried": 17}]}, "convergence_with_the_basis": [{"distance_Å": 0.45, "r²SCAN_eV": {"double_zeta": 3513.4, "triple_zeta": 3493.2, "quadruple_zeta": 3487.8}, "triple_over_quadruple_in_%": 0.2}, {"distance_Å": 0.9, "r²SCAN_eV": {"double_zeta": 306.6, "triple_zeta": 305.0, "quadruple_zeta": 303.9}, "triple_over_quadruple_in_%": 0.4}, {"distance_Å": 1.3, "r²SCAN_eV": {"double_zeta": 37.4, "triple_zeta": 36.89, "quadruple_zeta": 36.63}, "triple_over_quadruple_in_%": 0.7}, {"distance_Å": 1.6, "r²SCAN_eV": {"double_zeta": 3.206, "triple_zeta": 3.067, "quadruple_zeta": 3.0}, "triple_over_quadruple_in_%": 2.2}], "against_VASP": {"about": "How close VASP's PAW files can come. These are other runs than those above: r²SCAN without spin and with Fermi smearing of 0.3 eV, for the pair and its atoms, so that both codes treat spin and occupations alike. The values are free energies. VASP had its PBE-made files, a cubic box of 11 Å and the stated cutoff. Its error is against PySCF with all electrons, and includes those of its frozen cores, its overlapping spheres, its cutoff and its box, and that of PySCF's basis. The box's reached 3.5% in tests with Cs, at 3 eV. VASP's error is given as a percentage only where the all-electron repulsion is over 3 eV. A null is a run that didn't converge or finish, as VASP's may not where its spheres overlap far.", "values": [{"distance_Å": 1.0, "all_electrons_eV": 180.3, "VASP_eV": {"Y_sv and Ru at 400 eV": 109.7, "Y_sv and Ru_pv at 400 eV": 168.4, "Y_sv_GW and Ru_sv_GW at 900 eV": 185.5}, "error_in_%": {"Y_sv and Ru at 400 eV": -39.1, "Y_sv and Ru_pv at 400 eV": -6.6, "Y_sv_GW and Ru_sv_GW at 900 eV": 2.9}}, {"distance_Å": 1.1, "all_electrons_eV": 107.0, "VASP_eV": {"Y_sv and Ru at 400 eV": 61.55, "Y_sv and Ru_pv at 400 eV": 107.2, "Y_sv_GW and Ru_sv_GW at 900 eV": 110.4}, "error_in_%": {"Y_sv and Ru at 400 eV": -42.5, "Y_sv and Ru_pv at 400 eV": 0.2, "Y_sv_GW and Ru_sv_GW at 900 eV": 3.1}}, {"distance_Å": 1.2, "all_electrons_eV": 62.75, "VASP_eV": {"Y_sv and Ru at 400 eV": 33.69, "Y_sv and Ru_pv at 400 eV": 70.12, "Y_sv_GW and Ru_sv_GW at 900 eV": 64.12}, "error_in_%": {"Y_sv and Ru at 400 eV": -46.3, "Y_sv and Ru_pv at 400 eV": 11.7, "Y_sv_GW and Ru_sv_GW at 900 eV": 2.2}}, {"distance_Å": 1.3, "all_electrons_eV": 35.5, "VASP_eV": {"Y_sv and Ru at 400 eV": 18.89, "Y_sv and Ru_pv at 400 eV": 44.24, "Y_sv_GW and Ru_sv_GW at 900 eV": 35.9}, "error_in_%": {"Y_sv and Ru at 400 eV": -46.8, "Y_sv and Ru_pv at 400 eV": 24.6, "Y_sv_GW and Ru_sv_GW at 900 eV": 1.1}}, {"distance_Å": 1.4, "all_electrons_eV": 18.53, "VASP_eV": {"Y_sv and Ru at 400 eV": 10.43, "Y_sv and Ru_pv at 400 eV": 24.69, "Y_sv_GW and Ru_sv_GW at 900 eV": 18.54}, "error_in_%": {"Y_sv and Ru at 400 eV": -43.7, "Y_sv and Ru_pv at 400 eV": 33.3, "Y_sv_GW and Ru_sv_GW at 900 eV": 0.1}}, {"distance_Å": 1.5, "all_electrons_eV": 8.012, "VASP_eV": {"Y_sv and Ru at 400 eV": 4.464, "Y_sv and Ru_pv at 400 eV": 11.31, "Y_sv_GW and Ru_sv_GW at 900 eV": 7.902}, "error_in_%": {"Y_sv and Ru at 400 eV": -44.3, "Y_sv and Ru_pv at 400 eV": 41.2, "Y_sv_GW and Ru_sv_GW at 900 eV": -1.4}}, {"distance_Å": 1.6, "all_electrons_eV": 1.646, "VASP_eV": {"Y_sv and Ru at 400 eV": 0.2, "Y_sv and Ru_pv at 400 eV": 3.152, "Y_sv_GW and Ru_sv_GW at 900 eV": 1.523}}, {"distance_Å": 1.8, "all_electrons_eV": -4.047, "VASP_eV": {"Y_sv and Ru at 400 eV": -4.163, "Y_sv and Ru_pv at 400 eV": -3.765, "Y_sv_GW and Ru_sv_GW at 900 eV": -4.126}}, {"distance_Å": 2.0, "all_electrons_eV": -5.46, "VASP_eV": {"Y_sv and Ru at 400 eV": -5.411, "Y_sv and Ru_pv at 400 eV": -5.373, "Y_sv_GW and Ru_sv_GW at 900 eV": -5.507}}, {"distance_Å": 2.2, "all_electrons_eV": -5.467, "VASP_eV": {"Y_sv and Ru at 400 eV": -5.445, "Y_sv and Ru_pv at 400 eV": -5.437, "Y_sv_GW and Ru_sv_GW at 900 eV": -5.492}}]}, "notes_on_the_results": {"doubts": ["At 1.6, 1.8, 2 Å a coupled-cluster amplitude is over 0.25, so one determinant describes the pair poorly, and MP2 and CCSD(T) are less sure there.", "At 1.4, 1.5, 1.6, 1.8, 2 Å MP2 is over 1.5 eV and over 10% from CCSD(T), so its second order isn't enough there."]}, "run_times": ["a free atom's levels in PySCF, in r²SCAN and then Hartree–Fock, to choose its frozen core, 2 runs (1 atoms): 4 to 31 s each on 16 vCPUs (AMD EPYC).", "all-electron runs of a free atom in PySCF: a search of its configurations in r²SCAN, and then LDA, PBE0, ωB97M-V, Hartree–Fock, MP2 and CCSD(T), 2 runs (1 atoms): 101 to 129 s each on 16 vCPUs (AMD EPYC).", "all-electron runs of the pair at each distance in PySCF: a search of its configurations in r²SCAN, and then LDA, PBE0, ωB97M-V, Hartree–Fock, MP2 and CCSD(T) (2 atoms): 7,185 s on 32 vCPUs (AMD EPYC).", "a search of the pair's configurations, in all-electron Hartree–Fock in PySCF (2 atoms): 2,627 s on 16 vCPUs (AMD EPYC).", "all-electron runs of a free atom in PySCF, from each high-spin filling of its s and d orbitals: r²SCAN, LDA, PBE0, ωB97M-V, Hartree–Fock, MP2 and CCSD(T), 2 runs (1 atoms): 120 to 512 s each on 16 vCPUs (AMD EPYC).", "all-electron r²SCAN single points without spin in PySCF, of the pair and its atoms (2 atoms): 203 s on 16 vCPUs (AMD EPYC)."]}